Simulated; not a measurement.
{"formula": "YbCrO3", "space_group": "Pnma", "property": "electric field gradients and quadrupole couplings", "method": {"name": "r²SCAN+U (U = 1 eV on Cr)", "program": "dft", "known_error": "In our tests on 74 crystals, none a known magnet or with a U, 83 quadrupole couplings lay typically 10% from the measured ones, but small ones can be far off, and in four salts with nearly degenerate d orbitals Fe's Mössbauer splittings were mostly 1.6 to 3 times too large."}, "notes": ["The gradients are for atoms at rest. Vzz is the tensor's principal value of largest size. A coupling is the size of eQVzz/h, for the isotope's tabulated quadrupole moment Q (Stone, IAEA, INDC(NDS)-0833, 2021). A site's number counts its element's sites in the structure's order.", "Spin–orbit coupling is left out, which can move the gradients at and beside Yb. In our tests it moved some heavy elements' by next to nothing, and Bi's in Bi₂Se₃ by over half.", "The gradients are those of the magnetic state, whose order, uneven filling of the orbitals or slight distortion can give a site a gradient or an asymmetry that the structure's symmetry forbids. Where it makes a site's atoms differ, the largest is given. An NQR line leaves out the hyperfine field of that order, which would split it.", "The remaining notes are on the crystal's structure and ground state.", "r²SCAN binds trivalent Yb too weakly, by about 0.6 eV for each Yb atom beyond its usual error, and divalent YbCl₂ by 0.4, in our tests against measurement. It also puts Yb's filled 4f levels too high, which narrows the gap of a compound of divalent Yb or closes it.", "Beside the open 4f shell of trivalent Ce, Eu or Yb, the gap in r²SCAN+U usually opens at the 4f levels, and was 4 to 8 times too narrow in our tests on five oxides.", "r²SCAN+U can choose the wrong magnetic order, or give one to a crystal that really has none."], "caution": "Some of these results are doubtful; see the notes after them.", "structure": {"cell": {"a": 5.492, "b": 7.489, "c": 5.202}, "sites": [["Yb", "4c", 0.0705, 0.25, 0.4782], ["Cr", "4a", 0, 0, 0], ["O", "4c", 0.4609, 0.25, 0.6137], ["O", "8d", 0.1982, 0.5584, 0.6935]], "relaxed_in": "r²SCAN+U (U = 1 eV on Cr)", "starting_structure": "a calculated one from the Materials Project"}, "values": {"sites": {"Yb": {"Vzz_1e21_V_per_m2": null}, "Cr": {"Vzz_1e21_V_per_m2": 0.46, "asymmetry": 0.35, "isotope": "53Cr", "quadrupole_coupling_size_MHz": 1.68, "highest_NQR_line_MHz": 0.857}, "O1": {"Vzz_1e21_V_per_m2": 5.01, "asymmetry": 0.26, "Vzz_axis": "along b", "isotope": "17O", "quadrupole_coupling_size_MHz": 3.1, "highest_NQR_line_MHz": 0.918}, "O2": {"Vzz_1e21_V_per_m2": 4.6, "asymmetry": 0.33, "isotope": "17O", "quadrupole_coupling_size_MHz": 2.85, "highest_NQR_line_MHz": 0.838}}}, "ground_state": {"method": "r²SCAN+U", "program": "dft", "energy_above_hull_meV_per_atom": 0, "magnetic_order": "antiferromagnetic", "kind_of_order_is_decided_in_this_method": false}, "notes_on_the_results": {"notes": ["In 10²¹ V/m², Vzz comes out as +12.9 (asymmetry 0.88) at Yb. That isn't given as a value, since the f shell may be partly filled, and this calculation can't be relied on for which of its orbitals are filled.", "By Löwdin's projections, O1's p orbital along the axis of Vzz holds 1.59 electrons, and the two across it 1.71 each on average; O2's p orbital along the axis of Vzz holds 1.60 electrons, and the two across it 1.71 each on average. These counts move charge from anions to cations, so they compare only between sites with like neighbours, and to about 0.03 electron. In our tests an imbalance of under 0.2 electron followed the gradient poorly.", "Where the asymmetry is near 1, Vzz's sign and axis say little.", "The remaining notes are on the crystal's structure and ground state.", "The magnetic order is undecided, since the lowest states are too close to rank with confidence.", "In its magnetic order, a distortion shifts atoms by up to 0.05 Å, which is averaged out in the structure that is given.", "The electrons with a U may settle in several states, and this is the lowest that a search found in this cell."]}, "run_times": {"this_property": ["r²SCAN+U single point with electric field gradients (20 atoms, 192 k-points, spin-polarised): 12 min on 16 vCPUs (AMD EPYC).", "r²SCAN+U single point (20 atoms, 192 k-points, spin-polarised): 12 min on 16 vCPUs (AMD EPYC).", "Together these used 6.4 vCPU-hours."]}}